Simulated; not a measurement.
{"formula": "BaAu2GeSe4", "space_group": "I222", "property": "band gap", "method": {"name": "HSE06, without phonons or spin–orbit coupling, but for the values that name the coupling", "program": "dft", "known_error": "In our tests on 150 semiconductors to which it gave 1 to 4 eV, HSE06 missed the measured gap by 0.3 eV on average, and was up to about 1 eV too narrow in ionic ones."}, "notes": ["The change that spin–orbit coupling makes to the gap is from HSE06 made self-consistent with it.", "Coordinates of k are in the reciprocal axes of the conventional cell."], "values": {"band_gap_eV": 1.04, "gap_type": "direct", "valence_top_at": "zone-boundary point k = (0, 0, 1)", "conduction_bottom_at": "zone-boundary point k = (0, 0, 1)", "least_direct_gap_eV": 1.04, "band_gap_with_spin_orbit_eV": 1.02, "least_direct_gap_with_spin_orbit_eV": 1.02}, "structure": {"cell": {"a": 6.685, "b": 7.936, "c": 8.295}, "sites": [["Ba", "2a", 0, 0, 0], ["Au", "4j", 0, 0.5, 0.1761], ["Ge", "2c", 0, 0, 0.5], ["Se", "8k", 0.2, 0.1769, 0.6668]], "relaxed_in": "r²SCAN+rVV10", "starting_structure": "a calculated one, made by putting other elements into a structure from the Materials Project or the Crystallography Open Database and relaxing it with the learned potential PET-OMat"}, "ground_state": {"method": "r²SCAN+rVV10", "program": "dft", "energy_above_hull_meV_per_atom": 12, "band_gap_eV": 0.61, "band_gap_with_spin_orbit_eV": 0.59, "magnetic_order": "none"}, "run_times": {"this_property": ["HSE06 single point with band energies, 2 runs (8 atoms, bands at 1 k-point): 20 s (3×3×3 k-mesh) and 37 s (4×4×4 k-mesh) on 16 vCPUs (AMD EPYC).", "HSE06+SOC single point with band energies (8 atoms, 3×3×3 k-mesh, bands at 1 k-point): 2.9 min on 16 vCPUs (AMD EPYC).", "Together these used 61 vCPU-minutes."]}}